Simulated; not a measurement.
{"formula": "C12H9Br2O4P", "space_group": "Pc", "property": "spin–orbit splittings at the band edges", "method": {"name": "r²SCAN with spin–orbit coupling", "program": "dft", "known_error": "In our tests on 11 semiconductors with no atom heavier than tellurium, r²SCAN's split-off energies were typically 5% under the measured ones (in Carrier and Wei, arXiv:cond-mat/0403409), while its gaps are usually too narrow, and its spin splittings have had only one test against measurement (Sakano et al., arXiv:1205.3005)."}, "notes": ["The bands, and so the gap, were made self-consistent with spin–orbit coupling, with no atom moved.", "Coordinates of k are in the reciprocal axes of the conventional cell.", "The remaining notes are on the crystal's structure and ground state.", "The gap in r²SCAN+rVV10 is typically 20 to 30% too narrow, by our tests."], "values": {"r²SCAN_gap_without_the_coupling_eV": 4.24, "r²SCAN_gap_with_the_coupling_eV": 4.23, "valence_top_at": "zone-boundary point k = (0, 0.5, 0)", "conduction_bottom_at": "near k = (0.17, 0, −0.17)", "valence_spin_splitting_meV": 0, "valence_spin_splitting_coefficient_α_eV_Å": 0.09, "conduction_spin_splitting_meV": 4, "conduction_spin_splitting_coefficient_α_eV_Å": "under 0.05"}, "structure": {"cell": {"a": 11.548, "b": 4.662, "c": 12.778, "beta": 109.63}, "sites": [["C", "2a", 0, 0.0091, 0], ["C", "2a", 0.0387, 0.1637, 0.0988], ["C", "2a", 0.2897, 0.1006, 0.3839], ["C", "2a", 0.3309, 0.0347, 0.8062], ["C", "2a", 0.3611, 0.3131, 0.4512], ["C", "2a", 0.4419, 0.0447, 0.2945], ["C", "2a", 0.473, 0.3905, 0.4407], ["C", "2a", 0.5133, 0.2578, 0.3619], ["C", "2a", 0.8019, 0.2374, 0.9485], ["C", "2a", 0.8403, 0.3899, 0.0474], ["C", "2a", 0.8818, 0.0449, 0.9251], ["C", "2a", 0.9583, 0.3523, 0.1229], ["H", "2a", 0.0621, 0.1438, 0.4829], ["H", "2a", 0.1302, 0.135, 0.1581], ["H", "2a", 0.2029, 0.0408, 0.3926], ["H", "2a", 0.2759, 0.2042, 0.7551], ["H", "2a", 0.4732, 0.0607, 0.7335], ["H", "2a", 0.6001, 0.321, 0.3536], ["H", "2a", 0.6537, 0.0621, 0.6709], ["H", "2a", 0.7095, 0.2677, 0.8908], ["H", "2a", 0.8512, 0.0766, 0.3484], ["P", "2a", 0.6561, 0.4711, 0.1145], ["O", "2a", 0.5425, 0.3919, 0.0072], ["O", "2a", 0.6201, 0.2756, 0.6716], ["O", "2a", 0.6939, 0.2093, 0.1831], ["O", "2a", 0.7617, 0.4144, 0.5715], ["Br", "2a", 0.006, 0.4508, 0.7604], ["Br", "2a", 0.3055, 0.4989, 0.5571]], "relaxed_in": "r²SCAN+rVV10", "starting_structure": "a measured one from the Crystallography Open Database"}, "ground_state": {"method": "r²SCAN+rVV10", "program": "dft", "energy_above_hull_meV_per_atom": 205, "magnetic_order": "none"}, "notes_on_the_results": {"notes": ["Without the coupling, neither edge is a threefold level that lies clear of the other bands, so no split-off energy is given.", "Spins at the valence edge: the band's two branches lie within 1 meV of each other. Near the zone-boundary point k = (0, 0.5, 0) they part by 2αk, with a linear coefficient α of 0.09 eV Å along [0 1 0], 0.05 roughly along [1 0 3], and next to nothing at right angles to both. The spins circle round the point at right angles to k, in Rashba's pattern. Their component along any one axis makes up at most 84% of their squared length, with each direction of k weighted by its splitting squared. But the spin–orbit field that splits the branches keeps less to one axis than the spins do, since they follow it more fully along some axes than along others. The field's share, which is the largest α² over the sum of α² along α's three principal axes, is 75%, and counts as the overall share. Rashba's pattern makes up 85% of the spins' squared length, with the same weights.", "Spins at the conduction edge: the band's two branches lie 4.0 meV apart. The edge lies 0.106 Å⁻¹ from Γ, where time reversal makes them meet, and 1.0 meV lower than the band there. Near Γ they have no splitting that is linear in k, or one with a coefficient under 0.05 eV Å. The fit gives about 0.021, which is too small to be resolved here.", "The remaining notes are on the crystal's structure and ground state.", "Its volume ends 5% smaller than in the measured structure from which it began. The calculation leaves out thermal and zero-point expansion."]}, "run_times": {"this_property": ["r²SCAN single point, 2 runs (56 atoms): 11 s (16 k-points) and 21 s (60 k-points) on 16 vCPUs (Intel Xeon).", "r²SCAN single point with band energies, 3 runs (56 atoms, 16 k-points): from 14 s (bands at 19 k-points) to 43 s (bands at 30 k-points) on 16 vCPUs, summing to 87 s.", "r²SCAN+SOC single point with band energies (56 atoms, 16 k-points, with a search for the band edges over many further k-points): 3.7 min on 16 vCPUs (Intel Xeon).", "Together these used 91 vCPU-minutes."]}}